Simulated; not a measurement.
{"formula": "Ni2Fe3Sb(PO4)6", "space_group": "R3", "property": "relaxed structure and formation energy", "method": {"name": "r²SCAN+U (U = 2.4 eV on Ni and 2.5 eV on Fe)", "program": "dft", "known_error": "On oxides and halides with a U in our tests, it missed measured formation enthalpies by 0.03 eV per atom and volumes by 1% on average. Its competing phases and elements may have used any of our builds. Put on one zero, their energies agreed within 0.13 meV per atom in nine of ten, but about one magnetic run in fifty ended in another state."}, "notes": ["A learned potential took the relaxation's first steps, and DFT finished it. No distortion of lower symmetry was looked for, except any that an order of spins or orbitals brings, so the crystal may be unstable against one.", "The values with spin–orbit coupling rest on a further run, with no atom moved and the spins started along c. All the others leave it out.", "The hull is built from a list of measured and predicted phases of these elements, in the same method. Most of those were relaxed by a learned potential and then loosely by DFT, which in a few left the potential's cell as it was.", "The energies of the metals with a U, and of O₂, F₂ and Cl₂, each have a shift that is fitted to measured formation enthalpies.", "A label such as Ni1 counts that element's sites, in the structure's order.", "The formation energy is relative to Ni's fitted energy, Fe's fitted energy, rhombohedral Sb, black P (measured enthalpies usually start from red P or else from white P, which lies higher) and O₂'s fitted energy.", "Our list of phases has no other structure of this formula, so none was compared.", "The relaxed crystal is itself among the listed phases, one from the Materials Project.", "In our tests on oxides, the gap in r²SCAN with a U missed measured ones by 0.5 eV on average, and was about as often too wide as too narrow.", "r²SCAN+U can choose the wrong magnetic order, or give one to a crystal that really has none."], "caution": "Some of these results are doubtful; see the notes after them.", "values": {"formation_energy_eV_per_atom": -2.116, "energy_above_hull_meV_per_atom": 22, "band_gap_eV": 2.94, "gap_is_direct": false, "least_direct_gap_eV": 2.95, "density_g_per_cm3": 3.73, "volume_Å3_per_atom": 12.06, "magnetic_order": "ferrimagnetic", "kind_of_order_is_decided_in_this_method": false, "net_moment_μB_per_formula_unit": 1.0, "formation_energy_with_spin_orbit_eV_per_atom": -2.114, "band_gap_with_spin_orbit_eV": 2.92, "dimensions_of_bonding": 3, "is_polar": true, "nearest_neighbours_Å": {"P–O": 1.5, "Fe–O": 1.92, "Sb–O": 1.93, "Ni–O": 2.07}, "neighbours": {"Ni1 and Ni2": "6 O at 2.07 to 2.21 Å", "Fe1, Fe2 and Fe3": "6 O at 1.92 to 2.07 Å [FeO₆ octahedron, angles 77 to 100°]", "Sb": "6 O (3 at 1.93 and 3 at 2.00 Å) [SbO₆ octahedron, angles 79 to 99°]", "P1 and P2": "4 O at 1.50 to 1.61 Å", "O1": "1 P at 1.57 Å and 1 Sb at 1.93 Å (P–O–Sb 152°)", "O2, O5 and O6": "1 P at 1.50 to 1.51 Å and 1 Fe at 1.92 to 1.94 Å (P–O–Fe 150 to 156°)", "O3, O7 and O8": "1 P at 1.53 to 1.54 Å, 1 Fe at 2.06 to 2.07 Å and 1 Ni at 2.07 to 2.13 Å", "O4": "1 P at 1.61 Å, 1 Sb at 2.00 Å and 1 Ni at 2.21 Å"}, "shortest_distances_of_other_pairs_Å": {"Ni–Fe": 2.86, "Ni–Sb": 3.03}, "lowest_mixture_of_other_formulas": [{"formula": "Ni3Fe4(PO4)6", "space_group": "P-1", "share_of_atoms": 0.685, "formation_energy_eV_per_atom": -2.129, "structure_is_from": "the Materials Project"}, {"formula": "FeSb3(PO4)6", "space_group": "R3", "share_of_atoms": 0.315, "formation_energy_eV_per_atom": -2.158, "structure_is_from": "Alexandria"}], "energy_above_that_mixture_meV_per_atom": 22}, "structure": {"cell": {"a": 8.567, "c": 20.5}, "sites": [["Ni", "3a", 0, 0, -0.0011], ["Ni", "3a", 0, 0, 0.4936], ["Fe", "3a", 0, 0, 0.1384], ["Fe", "3a", 0, 0, 0.3498], ["Fe", "3a", 0, 0, 0.6368], ["Sb", "3a", 0, 0, 0.8512], ["P", "9b", 0.0037, 0.7077, 0.243], ["P", "9b", 0.0366, 0.3674, 0.4089], ["O", "9b", 0.0035, 0.1989, 0.8059], ["O", "9b", 0.0008, 0.8013, 0.3048], ["O", "9b", 0.0142, 0.1803, 0.4199], ["O", "9b", 0.0142, 0.8367, 0.9178], ["O", "9b", 0.1413, 0.6782, 0.8485], ["O", "9b", 0.1462, 0.4655, 0.3501], ["O", "9b", 0.1654, 0.6788, 0.2345], ["O", "9b", 0.1688, 0.4824, 0.7354]], "relaxed_in": "r²SCAN+U (U = 2.4 eV on Ni and 2.5 eV on Fe)", "before_relaxation": {"source": "a calculated one from the Materials Project", "space_group": "R3", "cell": {"a": 8.635, "c": 20.674}, "sites": [["Ni", "3a", 0, 0, 0], ["Ni", "3a", 0, 0, 0.4932], ["Fe", "3a", 0, 0, 0.139], ["Fe", "3a", 0, 0, 0.349], ["Fe", "3a", 0, 0, 0.6368], ["Sb", "3a", 0, 0, 0.8509], ["P", "9b", 0.0044, 0.7079, 0.2427], ["P", "9b", 0.0358, 0.3668, 0.4087], ["O", "9b", 0.002, 0.2011, 0.8063], ["O", "9b", 0.0015, 0.8012, 0.3044], ["O", "9b", 0.0156, 0.1805, 0.4188], ["O", "9b", 0.0158, 0.8372, 0.9178], ["O", "9b", 0.1395, 0.6758, 0.8483], ["O", "9b", 0.1435, 0.4679, 0.3502], ["O", "9b", 0.1659, 0.6788, 0.2346], ["O", "9b", 0.1673, 0.4841, 0.7361]]}}, "notes_on_the_results": {"notes": ["Through its 6 O, Ni1 shares faces with 1 Fe and 1 Sb, and corners with 6 P. Through its 6 O, Ni2 shares faces with 2 Fe, and corners with 6 P. Through its 6 O, each Fe shares a face with 1 Ni, and corners with 6 P. Through its 6 O, Sb shares a face with 1 Ni, and corners with 6 P. Through its 4 O, each P shares corners with 2 Ni, 3 Fe and 1 Sb.", "The magnetic order is undecided, since the lowest states are too close to rank with confidence.", "Occupations of the d shells' natural orbitals, out of 1 for each spin, with U = 2.5 eV on Fe and 2.4 eV on Ni: Ni1, majority 1.00 × 5 and minority 1.00 × 2, 0.99, 0.11 × 2; Ni2, majority 1.00 × 5 and minority 1.00 × 3, 0.10 × 2; Fe1, majority 1.00, 0.99 × 4 and minority 0.21 × 2, 0.10 × 2, 0.07; Fe2, majority 1.00, 0.99 × 4 and minority 0.21 × 2, 0.10 × 2, 0.07. Other sites are left out.", "The band gap is indirect, from Γ to a point near k = (0.35, 0.36, 0). Both edges of the gap belong to the minority spin. The least direct gap within one spin lies at Γ. Here k is in the reciprocal axes of the conventional cell."]}, "run_times": {"relaxation_and_ground_state": ["The learned potential PET-OMat, first guess at the structure, which DFT may not use (36 atoms): 10 s on 4 vCPUs (AMD EPYC).", "r²SCAN+U single point, 45 runs (spin-polarised): from 10 s to 43 s (both of those: 72 atoms, 16 k-points, light settings) on 16 vCPUs (AMD EPYC), summing to 16 min.", "r²SCAN+U relaxation (36 atoms, 3×3×3 k-mesh, spin-polarised, 6 steps): 26 s on 16 vCPUs (AMD EPYC).", "r²SCAN+U single point (36 atoms, 3×3×3 k-mesh, light settings): 60 s on 4 vCPUs (AMD EPYC).", "r²SCAN+U single point with band energies, 3 runs (36 atoms, spin-polarised): from 17 s (16 k-points, bands at 9 k-points) to 77 s (98 k-points, bands at 44 k-points) on 16 vCPUs (AMD EPYC), summing to 2.3 min.", "r²SCAN+U+SOC single point with band energies (36 atoms, 16 k-points, bands at 9 k-points): 38 s on 16 vCPUs (AMD EPYC).", "Together these used 5.3 vCPU-hours."]}}